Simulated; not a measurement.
{"formula": "Sc4CoSn", "space_group": "C2/c", "property": "Bader charges", "method": {"name": "r²SCAN, with Bader's analysis of the density", "program": "our DFT code", "known_error": "In our tests on over 100 crystals, our DFT code's and VASP's mean charges of an element differed by 0.01 e in the median, and by about 0.3 e at most, in perchlorates, where our DFT code's match a calculation with all the electrons."}, "notes": ["A Bader charge is not an oxidation state: in a salt it's usually smaller, and in an alloy it also counts how the atoms share the space.", "Our own script averages the atoms' charges, and gives any maximum of the density on a bond between two like atoms of a non-metal or metalloid to those atoms.", "Electrons between the atoms, as in an electride, count as an atom's unless the density has a maximum there.", "The values leave out spin–orbit coupling.", "The remaining notes are on the crystal's structure and ground state.", "r²SCAN puts the magnetic metals Cr, Fe and Co too low in energy beside many of their compounds, so one that has been made can seem unstable, most of all where that element is among its competing phases.", "r²SCAN can give a metal moments that are too large, or that the real one lacks, and can choose the wrong order."], "caution": "The crystal's structure or ground state is in some doubt; see the notes after the results.", "structure": {"cell": {"a": 8.22, "b": 12.472, "c": 5.525, "beta": 111.72}, "sites": [["Sc", "8f", 0.1089, 0.1647, 0.0607], ["Sc", "8f", 0.2223, 0.4282, 0.3561], ["Co", "4e", 0, 0.0008, 0.25], ["Sn", "4e", 0, 0.6298, 0.25]], "relaxed_in": "r²SCAN", "starting_structure": "a calculated one from the Alexandria database"}, "values": {"mean_charges_e": {"Sc": 1.25, "Co": -2.58, "Sn": -2.44}, "mean_basin_volumes_Å3": {"Sc": 15.0, "Co": 27.3, "Sn": 44.1}}, "ground_state": {"method": "r²SCAN", "program": "our DFT code", "energy_above_hull_meV_per_atom": 49, "magnetic_order": "antiferromagnetic", "kind_of_order_is_decided_in_this_method": false}, "notes_on_the_results": {"notes": ["The remaining notes are on the crystal's structure and ground state.", "The magnetic order is undecided, since the lowest states are too close to rank with confidence."]}, "run_times": {"this_property": ["Our DFT code, r²SCAN single point with Bader charges (24 atoms, 160 k-points, spin-polarised): 2.8 min on 16 vCPUs (Intel Xeon)."]}}